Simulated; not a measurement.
{"formula": "Cu2HgSiSe3S", "space_group": "Cm", "property": "point defect", "of": {"defect": "Mg on Cu's site"}, "method": {"name": "r²SCAN supercell at one k-point, searched from several starting structures in PBEsol, corrected for its size, and set against HSE06's band edges", "program": "VASP 6.6.1, with our DFT code for the band edges and the permittivity, and pydefect 0.10.1 for the correction", "known_error": "Twenty donors' levels were 0.15 eV from measured ones on average, but the seven deeper than 0.1 eV were 0.4 off and the worst 1.4; formation energies were 0.5 eV off for Schottky and Frenkel pairs, nearly all in halides, and a like calculation of neutral oxygen vacancies was 0.8 eV off."}, "notes": ["Only the nearest neighbours are listed, so longer bonds may be left out.", "The remaining notes are on the crystal's structure and ground state.", "r²SCAN puts Cu's and Ag's filled d levels too high, so such a compound's gap is typically 0.6 to 1.1 eV too narrow, and can close."], "caution": "Some of these results are doubtful; see the notes after them.", "structure": {"cell": {"a": 8.026, "b": 8.051, "c": 6.669, "beta": 126.51}, "sites": [["Cu", "4b", 0, 0.2351, 0], ["Hg", "2a", 0.501, 0, 0.4883], ["Si", "2a", 1.0006, 0, 0.4774], ["Se", "2a", 0.6435, 0, 0.2122], ["Se", "4b", 0.1289, 0.2204, 0.7511], ["S", "2a", 0.0912, 0, 0.2314]], "relaxed_in": "r²SCAN", "starting_structure": "a calculated one from the Open Quantum Materials Database"}, "values": {"host_band_gap_eV": 1.08, "stable_charges": [1, 0], "transition_levels": [{"charges": "+1/0", "above_valence_band_eV": 1.07, "below_conduction_band_eV": 0.01, "kind": "shallow donor"}], "formation_energy_with_fermi_level_at_valence_band_top_eV": {"+1": 0.0, "0": 1.07}, "formation_energy_with_fermi_level_in_mid_gap_eV": 0.54, "growth_for_these_energies": {"favours_the_defect": "most", "chemical_potentials_from_elements_at_0_K_eV": {"Mg": -2.62, "Cu": -0.09}, "in_equilibrium_with": ["the phases into which the crystal would decompose, in its place", "elemental Hg", "solid HgSe from the Materials Project", "solid Cu₅Si₂S₇ (structure by analogy)", "solid Hg₂SiSe₄ (structure by analogy)", "solid Cu₂HgSiSe₄ from the Materials Project", "solid Mg₂SiS₄ from the Materials Project"]}}, "ground_state": {"method": "r²SCAN", "program": "our DFT code", "energy_above_hull_meV_per_atom": 11, "magnetic_order": "none"}, "notes_on_the_results": {"notes": ["Charges from +1 to −1 were calculated, in a supercell of 48 atoms whose images lie 10.5 Å apart. There, at one mean-value k-point, away from Γ, VASP relaxed eleven defect structures with PBEsol, and then, with r²SCAN, the best at each charge that the defect held. A relaxation stops, often at its first step in the second functional, once it is predicted to gain under 4 meV more in the first or 8 meV in the second, and that gain is counted. One that runs out of steps may have up to 50 meV left. The size correction (after Kumagai and Oba) uses a static permittivity of 11.7 to 16.2 by axis, from our DFT code's perturbation theory with r²SCAN. That functional gives this crystal a direct gap of only 0.37 eV, so the permittivity is a rough one, from a coarse k-mesh that avoids the points of high symmetry.", "Aligned by the mean electrostatic potential, HSE06's valence-band top lies 0.57 eV below r²SCAN's, and its conduction-band bottom 0.13 eV above r²SCAN's, whose gap is 0.37 eV with the supercell's settings. These values leave out spin–orbit coupling, which narrows the ground state's gap by 0.02 eV. Unless it is said below, a deep level stays put while those edges move, so its depth changes by that edge's shift.", "The level (+1/0) is shallow: no deeper state of its electron was found by a search that began in PBEsol, and a hydrogen-like model with a calculated band mass of 0.13 free-electron masses binds it by under 0.01 eV.", "At a charge of +1, it has 1 S at 2.44 Å and 3 Se at 2.53 Å, where Cu had 1 S at 2.27 Å and 3 Se at 2.43 Å.", "These energies put the crystal 11 meV per atom above its competing phases of other formulas, which is within the functional's error, so it is taken as level with them, which narrows the chemical potentials' range or fixes them.", "At a charge of −1 the extra electrons spread widely from each of the search's usual starting structures that settled in PBEsol, whose conduction band lies too low. So four distorted starting structures were relaxed again at a k-point where that band lies 0.50 eV higher. The lowest structure that kept those electrons localised was relaxed in r²SCAN at the usual k-point, and kept them there too.", "With the Fermi level at the valence-band top, the formation energy is 3.32 eV at a charge of −1. By these runs that charge is never stable, and in a larger cell the defect may not keep it."]}, "run_times": {"this_property": ["Our DFT code, r²SCAN single point (8 atoms, 60 k-points): 10 s on 4 vCPUs (AMD EPYC).", "Our DFT code, HSE06 single point with band energies (8 atoms, 100 k-points, bands at 3 k-points): 93 s on 16 vCPUs (AMD EPYC).", "Our DFT code, r²SCAN single point with band energies (8 atoms, 5×5×5 k-mesh, bands at 4 k-points): 16 s on 4 vCPUs (AMD EPYC).", "Our DFT code, r²SCAN DFPT permittivity and Born charges with their ground state (8 atoms, 60 k-points): 2.7 min on 16 vCPUs (AMD EPYC).", "Our DFT code, r²SCAN DFPT Γ-point phonons with their ground state (8 atoms, 60 k-points): 16 min on 16 vCPUs (AMD EPYC).", "pydefect, finite-size charge corrections, 11 runs: 2 to 3 s each on 4 vCPUs, summing to 24 s.", "Its runs, timed or not, include those on the perfect crystal, and any on an element, but not those behind its hull of competing phases."]}}